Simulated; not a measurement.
{"formula": "Mn3O4", "space_group": "I4_1/amd", "property": "the elastic constants, and the bulk, shear and Young's moduli", "method": {"name": "small strains, starting from the crystal as relaxed in r²SCAN+D3", "program": "our DFT code", "run_in": "r²SCAN+D3", "as_run": ["Our DFT code strained the relaxed crystal, in r²SCAN+D3."], "in_general": "The cell is strained slightly along each independent direction, its atoms are relaxed, and the elastic constants are read from the stresses, in the ground state's own method and magnetic order. The moduli are Hill's means for a dense polycrystal at 0 K. They say how a perfect crystal gives at first, and nothing of when it yields or breaks. Our DFT code, VASP or ABINIT gives the forces and stresses, and our own scripts fit the constants to them. Outside our DFT code they also relax the atoms, and they correct VASP's stress for its cutoff."}, "notes": ["Our DFT code strained the relaxed crystal, in r²SCAN+D3."], "caution": "Some of these results are doubtful; see the notes after them.", "values": {"bulk_modulus_in_GPa": 147, "shear_modulus_in_GPa": 48, "Young's_modulus_in_GPa": 129}, "structure": {"origin_choice": 2, "cell": {"a": 5.733, "c": 9.385}, "sites": [["Mn", "4a", 0, 0.75, 0.125], ["Mn", "8d", 0, 0, 0.5], ["O", "16h", 0, 0.0264, 0.2573]], "relaxed_in": "r²SCAN+D3", "starting_structure": "a measured one from the Crystallography Open Database"}, "notes_on_the_results": {"notes": ["Elastic constants in GPa (atoms relaxed under strains of about 1%, x along a and y in the plane of a and b, averaged over magnetic domains): C₁₁ = 272, C₁₂ = 93.2, C₁₃ = 111, C₃₃ = 174, C₄₄ = 49.9, C₆₆ = 24.6.", "A polycrystal, by Hill's mean: bulk modulus 147 GPa, shear modulus 47.6 GPa, Young's modulus 129 GPa, Poisson's ratio 0.35."], "on_the_method": {"caveats": ["D3's coefficients change steeply with this crystal's size, which may have given it a false cell, energy, modulus or magnetic order."]}}, "run_times": {"this_calculation": ["Our DFT code, r²SCAN+D3 relaxation in a fixed cell for the elastic constants, 7 runs (14 atoms, 5×5×5 k-mesh, spin-polarised): from 48 s to 1.9 min (both of those: 5 steps) on 16 vCPUs (AMD EPYC), summing to 8.7 min."]}}